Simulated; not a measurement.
{"formula": "ScIrPtSn", "space_group": "F-43m", "property": "plasma frequency and Fermi velocity", "method": {"name": "r²SCAN", "program": "The DFT code and BoltzTraP2 26.3.1", "known_error": "In our tests on 28 metals, its plasma frequencies missed the measured ones by 13% in the median and were mostly too high, most of all in the magnets Fe and FeSn, at 1.7 and 2.6 times the measured."}, "notes": ["BoltzTraP2 interpolated the bands from 104 irreducible k-points. The sums over the Fermi surface are at 300 K, without spin–orbit coupling. The plasma frequency is Drude's, unscreened. All electrons are taken to have one mean free path λ, which isn't calculated. Correlations that make electrons heavier are left out."], "structure": {"cell": {"a": 6.504}, "sites": [["Sc", "4a", 0, 0, 0], ["Ir", "4c", 0.25, 0.25, 0.25], ["Pt", "4d", 0.75, 0.75, 0.75], ["Sn", "4b", 0.5, 0.5, 0.5]], "relaxed_in": "r²SCAN", "starting_structure": "a calculated one from the Alexandria database"}, "values": {"plasma_frequency_eV": 5.32, "rms_fermi_velocity_1e5_m_per_s": 5.7, "resistivity_times_mean_free_path_1e-16_ohm_m2": 10.4}, "ground_state": {"method": "r²SCAN", "program": "dft", "energy_above_hull_meV_per_atom": 149, "magnetic_order": "none"}, "notes_on_the_results": {"notes": ["On their own k-mesh, these sums have 0.57 states per eV and atom at the Fermi level."]}, "run_times": {"this_property": ["r²SCAN single point with band energies, 3 runs (4 atoms, 9×9×9 k-mesh): from 7 s (bands at 45 k-points) to 35 s (bands at 320 k-points) on 4 vCPUs (Intel Xeon), summing to 52 s.", "BoltzTraP2, band interpolation and Boltzmann transport, 2 runs (4 atoms, 4 bands): 8 s (45 irreducible k-points) and 9 s (104 irreducible k-points) on 4 vCPUs (AMD EPYC).", "Together these used 4.6 vCPU-minutes."]}}